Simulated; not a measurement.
{"material": "P4₂/mnm Ti₂N(210) on Pm-3m YMg(110)", "family": "joints between two conductors", "design": {"substrate": "YMg", "film": "Ti2N", "fit": 1}, "method": "One abrupt interface between two stoichiometric slabs in vacuum, at 0 K, with the film strained to the substrate. Indices are on the axes of each space group's standard setting. Each crystal was relaxed beforehand in r²SCAN+rVV10 in VASP. The learned potential PET-MAD ranked its faces and endings, and with D3 chose the arrangement, and but for magnetic metals and some other magnets set the film's thinning and inner displacements and each slab's far face, which DFT holds as they are. r²SCAN+rVV10 in our DFT code (PAW, 480 eV, dipole correction) relaxed up to 6 Å on each side of the interface, and the same atoms of each slab alone, for up to three pairs of endings. The values are those of the pair with the highest work of separation less the cost of its two cuts, which is the potential's less what the bare slabs gain in DFT.", "check_against_measurements": {"summary": "The works were compared with published values for 30 pairs. The 6 pairs of solid elements, whose values rest on estimated surface energies, were 0.27 J/m² off (root mean square), but the 24 of a metal on a carbide, nitride or boride, mostly measured as liquid drops and then raised by 28% (the median by which the solid metals' calculated surface energies exceed their liquids' measured surface tensions), were 1.3 J/m² too high on average, and their differences hardly beat predicting none (1.15 against 1.26 J/m²). The work functions of 41 faces, nearly all of elements, were 0.31 eV off, and 0.11 eV too low on average. Works between other compounds, and the distance, are unchecked. About a fifth of the library was added after this comparison: most of its magnets, ordered alloys and semimetals, every crystal of over 24 atoms, and those with Pr, Nd or a noble gas.", "properties": {"work of separation": {"bar": "missed, with an error in a change of 1.18 J/m², against a bar of 0.45 and 1.44 for predicting no change", "least_change_taken_as_resolved": "1.45 J/m²"}, "contact potential": {"bar": "missed, with an error in a change of 0.41 eV, against a bar of 0.30 and 0.82 for predicting no change", "least_change_taken_as_resolved": "0.45 eV"}}}, "warnings": ["Nothing tests how far the two crystals would react in time, or whether this interface could be grown. Other faces, endings or oxygen contents can give very different values."], "substrate": {"formula": "YMg", "space_group": "Pm-3m", "lattice_lengths_A": [3.802, 3.802, 3.802], "face": "(110)", "cells_in_the_ending": 1, "outer_planes_before_relaxing": "YMg, YMg at 2.7 Å", "on_the_relaxed_bare_face": "each element's outermost atom lies at a depth of 0.0 Å for Mg and 0.2 Å for Y", "bare_work_function_eV": 3.74}, "film": {"formula": "Ti2N", "space_group": "P4_2/mnm", "lattice_lengths_A": [4.933, 4.933, 3.024], "face": "(210)", "cells_in_the_ending": 1, "outer_planes_before_relaxing": "Ti₂, TiN at 0.6 Å, Ti at 0.9 Å, N at 1.6 Å", "on_the_relaxed_bare_face": "each element's outermost atom lies at a depth of 0.0 Å for Ti and 0.1 Å for N", "note": "The lattice lengths are the unstrained crystal's, and the bare levels the strained film's.", "bare_work_function_eV": 4.0}, "fit": "3 cells of Ti₂N(210) on 5 of YMg(110), with [001] along [1-1-2], in 102.2 Å² and 158 atoms; the film is strained by +2.7% and −0.5% in the plane and −0.6% along its normal", "values": {"work_of_separation_J_per_m2": 2.49, "shortest_distance_across_A": 2.23, "contact_potential_eV": 0.26}, "standard_errors": {}, "definitions": {"work_of_separation_J_per_m2": "The energy to part the interface into two relaxed slabs, with the film still strained.", "shortest_distance_across_A": "The shortest distance between an atom of the substrate and one of the film.", "contact_potential_eV": "The film's work function less the substrate's, on the bare faces that join."}, "search": ["the learned potential PET-MAD, with D3's dispersion, relaxed 32 placings of 2 pairs of endings, and has a work of separation of 2.61 J/m² for this one", "YMg ends, before relaxing and in one cell of its face, in YMg, YMg at 2.7 Å", "Ti₂N ends, before relaxing and in one cell of its face, in Ti₂, TiN at 0.6 Å, Ti at 0.9 Å, N at 1.6 Å"], "other_endings": ["in the same DFT with Ti₂N ending in N, Ti₂ at 0.8 Å, TiN at 1.2 Å, Ti at 1.6 Å, which ranks 0.08 J/m² behind: contact potential +0.07 eV and work of separation 2.44 J/m², with a bare work function of 3.81 eV for Ti₂N and N–Mg nearest across (its joined cell's furthest atom, of Mg, moved 1.39 Å; less sure, for a rearranged joined cell)"], "bonding": "shortest distance across 2.23 Å (N–Mg, the film's atom first); contacts within 1.17 times their covalent radii and 0.7 Å of both atoms' shortest: N–Mg 1.0 per nm² at 2.23 Å, N–Y 2.0 per nm² at 2.53–2.61 Å, Ti–Mg 7.8 per nm² at 2.84–3.49 Å, Ti–Y 9.8 per nm² at 2.90–3.62 Å", "structure": {"cell_A": [[-7.605, 5.377, 0.0], [-3.802, -10.755, 0.0], [0.0, 0.0, 38.4]], "symbols": "Y Mg Y Mg Y Mg Y Mg Y Mg Y Mg Y Mg Y Mg Y Mg Y Mg Y Mg Y Mg Y Mg Y Mg Y Mg Y Mg Y Mg Y Mg Y Mg Y Mg Y Mg Y Mg Y Mg Y Mg Y Mg N Ti Ti N Ti Ti N Ti Ti N Ti Ti N Ti Ti N Ti Ti N Ti Ti N Ti Ti N Ti Ti N Ti Ti N Ti Ti N Ti Ti N Ti Ti N Ti Ti N Ti Ti N Ti Ti N Ti Ti N Ti Ti N Ti Ti N Ti Ti N Ti Ti N Ti Ti N Ti Ti N Ti Ti N Ti Ti N Ti Ti N Ti Ti N Ti Ti N Ti Ti N Ti Ti N Ti Ti N Ti Ti N Ti Ti N Ti Ti N Ti Ti N Ti Ti", "substrate_atoms": 50, "positions_from_the_learned_potential_A": [[-7.61, -5.39, 6.93], [-5.71, -2.7, 6.77], [-7.61, -2.69, 9.43], [-5.7, -5.38, 9.52], [-7.6, -5.38, 12.15], [-5.7, -2.69, 12.15], [-7.58, -2.71, 14.73], [-5.69, -5.37, 14.73], [-7.38, -5.72, 17.54], [-5.96, -2.51, 17.62], [-7.61, -0.01, 6.93], [-5.71, 2.68, 6.77], [-7.61, 2.69, 9.43], [-5.7, -0.0, 9.52], [-7.6, -0.0, 12.15], [-5.7, 2.69, 12.15], [-7.65, 2.72, 14.86], [-5.84, 0.03, 14.82], [-7.9, 0.32, 17.61], [-5.75, 2.74, 17.61], [-3.8, -5.39, 6.93], [-1.9, -2.7, 6.77], [-3.81, -2.69, 9.43], [-9.51, -0.0, 9.52], [-3.8, -5.38, 12.15], [-1.9, -2.69, 12.15], [-3.86, -2.65, 14.77], [-9.49, -0.01, 14.78], [-3.84, -5.27, 17.45], [-2.29, -2.46, 17.56], [-3.8, -0.01, 6.93], [-5.71, -8.08, 6.77], [-3.81, 2.69, 9.43], [-1.9, -0.0, 9.52], [-3.8, -0.0, 12.15], [-5.7, -8.07, 12.15], [-7.56, -8.09, 14.85], [-1.81, -0.0, 14.86], [-3.88, 0.25, 17.31], [-5.37, -8.2, 17.86], [-7.61, 5.37, 6.93], [-9.51, -2.7, 6.77], [-3.81, -8.07, 9.43], [-9.51, -5.38, 9.52], [-7.6, 5.38, 12.15], [-9.51, -2.69, 12.15], [-3.79, -8.07, 14.93], [-9.47, -5.4, 14.88], [-11.09, -5.36, 17.76], [-9.18, -2.6, 17.43], [-1.89, -1.07, 31.63], [-0.81, 0.46, 31.22], [-5.42, -3.36, 31.18], [-5.14, -8.35, 31.11], [-3.68, -0.91, 30.97], [-5.6, -6.31, 30.62], [-4.45, -4.69, 30.01], [-3.36, -3.14, 29.15], [-5.38, -8.69, 29.03], [-3.8, -1.08, 28.91], [-6.01, -4.21, 28.65], [-1.73, -0.84, 28.52], [-4.42, -10.02, 27.73], [-5.83, -6.64, 27.06], [-4.13, -1.54, 26.91], [-6.32, -4.64, 26.68], [-2.14, 1.27, 26.44], [-4.28, -4.45, 26.23], [-3.15, -2.85, 25.59], [-2.02, -1.25, 24.94], [-6.67, -5.12, 24.7], [-2.51, 0.76, 24.49], [-4.7, -2.35, 24.29], [-4.26, -9.78, 24.1], [-5.69, -6.39, 23.4], [-4.53, -4.82, 22.62], [-2.82, 0.35, 22.51], [-5.0, -2.8, 22.32], [-7.27, -5.94, 22.09], [-2.92, -2.54, 22.02], [-1.81, -0.99, 21.18], [-4.55, -10.07, 20.51], [-5.11, -3.07, 20.3], [-5.02, -8.02, 20.08], [-3.43, -0.6, 20.01], [-5.42, -5.99, 19.96], [-6.96, 2.52, 31.63], [-5.88, 4.04, 31.22], [-2.88, -5.16, 31.18], [-10.21, -4.76, 31.11], [-1.14, -2.7, 30.97], [-3.07, -8.11, 30.62], [-9.52, -1.1, 30.01], [-8.43, 0.44, 29.15], [-10.45, -5.11, 29.03], [-1.27, -2.87, 28.91], [-3.48, -6.0, 28.65], [-6.8, 2.74, 28.52], [-9.49, -6.44, 27.73], [-3.3, -8.43, 27.06], [-1.59, -3.33, 26.91], [-3.78, -6.43, 26.68], [-7.21, 4.86, 26.44], [-9.35, -0.86, 26.23], [-8.22, 0.74, 25.59], [-7.09, 2.34, 24.94], [-4.13, -6.91, 24.7], [-7.58, 4.34, 24.49], [-2.15, -4.14, 24.28], [-9.33, -6.19, 24.1], [-3.14, -8.18, 23.39], [-9.62, -1.23, 22.59], [-7.85, 3.91, 22.5], [-2.46, -4.58, 22.31], [-4.74, -7.73, 22.13], [-7.99, 1.02, 21.99], [-6.87, 2.61, 21.14], [-9.55, -6.49, 20.39], [-2.61, -4.82, 20.27], [-10.11, -4.45, 20.01], [-0.82, -2.31, 19.94], [-3.01, -7.8, 19.85], [-4.42, 0.73, 31.63], [-3.35, 2.25, 31.22], [-7.95, -1.57, 31.18], [-7.67, -6.55, 31.11], [-6.21, 0.89, 30.97], [-8.14, -4.52, 30.62], [-6.99, -2.9, 30.01], [-5.89, -1.35, 29.15], [-7.92, -6.9, 29.03], [-6.34, 0.72, 28.91], [-8.55, -2.41, 28.65], [-4.27, 0.95, 28.52], [-6.96, -8.23, 27.73], [-8.37, -4.85, 27.06], [-6.66, 0.25, 26.91], [-8.85, -2.85, 26.68], [-4.68, 3.07, 26.44], [-6.82, -2.66, 26.23], [-5.69, -1.05, 25.59], [-4.56, 0.55, 24.94], [-9.2, -3.32, 24.7], [-5.04, 2.55, 24.49], [-7.24, -0.56, 24.28], [-6.79, -7.98, 24.12], [-8.22, -4.61, 23.39], [-7.07, -3.04, 22.59], [-5.32, 2.15, 22.49], [-7.54, -1.02, 22.31], [-9.81, -4.14, 22.09], [-5.47, -0.76, 22.04], [-4.35, 0.81, 21.18], [-7.09, -8.28, 20.33], [-7.72, -1.33, 20.29], [-7.48, -6.16, 19.99], [-5.94, 1.17, 19.98], [-8.05, -4.14, 19.92]], "relaxed_positions_A": [[-7.61, -5.39, 6.93], [-5.71, -2.7, 6.77], [-7.61, -2.69, 9.43], [-5.7, -5.38, 9.52], [-7.6, -5.38, 12.15], [-5.7, -2.69, 12.15], [-7.58, -2.73, 14.72], [-5.71, -5.39, 14.72], [-7.38, -5.78, 17.51], [-5.95, -2.59, 17.57], [-7.61, -0.01, 6.93], [-5.71, 2.68, 6.77], [-7.61, 2.69, 9.43], [-5.7, -0.0, 9.52], [-7.6, 0.0, 12.15], [-5.7, 2.69, 12.15], [-7.67, 2.7, 14.89], [-5.86, 0.01, 14.82], [-7.89, 0.22, 17.59], [-5.74, 2.68, 17.6], [-3.8, -5.39, 6.93], [-1.9, -2.7, 6.77], [-3.81, -2.69, 9.43], [-9.51, -0.0, 9.52], [-3.8, -5.38, 12.15], [-1.9, -2.69, 12.15], [-3.86, -2.67, 14.76], [-9.51, -0.04, 14.78], [-3.84, -5.34, 17.44], [-2.33, -2.54, 17.58], [-3.8, -0.01, 6.93], [-5.71, -8.08, 6.77], [-3.81, 2.69, 9.43], [-1.9, -0.0, 9.52], [-3.8, 0.0, 12.15], [-5.7, -8.07, 12.15], [-7.6, -8.12, 14.8], [-1.81, -0.02, 14.86], [-3.88, 0.17, 17.28], [-5.38, -8.26, 17.92], [-7.61, 5.37, 6.93], [-9.51, -2.7, 6.77], [-3.81, -8.07, 9.43], [-9.51, -5.38, 9.52], [-7.6, 5.38, 12.15], [-9.51, -2.69, 12.15], [-3.81, -8.1, 14.96], [-9.48, -5.41, 14.87], [-11.06, -5.4, 17.77], [-9.2, -2.66, 17.41], [-1.86, -1.03, 31.67], [-0.79, 0.49, 31.26], [-5.39, -3.33, 31.21], [-5.11, -8.31, 31.15], [-3.65, -0.87, 31.01], [-5.58, -6.28, 30.65], [-4.43, -4.66, 30.04], [-3.33, -3.11, 29.18], [-5.36, -8.66, 29.06], [-3.78, -1.05, 28.95], [-5.99, -4.17, 28.68], [-1.71, -0.81, 28.56], [-4.4, -9.99, 27.77], [-5.81, -6.61, 27.1], [-4.1, -1.51, 26.94], [-6.29, -4.61, 26.72], [-2.12, 1.31, 26.47], [-4.26, -4.42, 26.26], [-3.13, -2.81, 25.62], [-2.0, -1.21, 24.97], [-6.65, -5.09, 24.72], [-2.49, 0.78, 24.52], [-4.68, -2.32, 24.31], [-4.24, -9.76, 24.12], [-5.66, -6.37, 23.42], [-4.51, -4.79, 22.66], [-2.8, 0.36, 22.53], [-4.99, -2.79, 22.34], [-7.25, -5.9, 22.1], [-2.92, -2.54, 22.03], [-1.78, -0.99, 21.2], [-4.53, -10.06, 20.54], [-5.13, -3.08, 20.34], [-5.01, -8.02, 20.11], [-3.4, -0.59, 20.04], [-5.41, -6.01, 19.96], [-6.93, 2.55, 31.67], [-5.86, 4.08, 31.26], [-2.86, -5.13, 31.21], [-10.18, -4.73, 31.15], [-1.12, -2.67, 31.01], [-3.04, -8.07, 30.65], [-9.5, -1.07, 30.04], [-8.4, 0.47, 29.18], [-10.43, -5.07, 29.06], [-1.24, -2.84, 28.95], [-3.45, -5.97, 28.68], [-6.78, 2.78, 28.56], [-9.47, -6.41, 27.77], [-3.27, -8.4, 27.1], [-1.57, -3.3, 26.94], [-3.76, -6.4, 26.72], [-7.19, 4.89, 26.47], [-9.33, -0.83, 26.26], [-8.2, 0.77, 25.62], [-7.07, 2.37, 24.97], [-4.11, -6.88, 24.73], [-7.56, 4.37, 24.52], [-2.13, -4.11, 24.31], [-9.31, -6.17, 24.12], [-3.11, -8.16, 23.42], [-9.6, -1.2, 22.65], [-7.84, 3.92, 22.53], [-2.45, -4.57, 22.33], [-4.71, -7.71, 22.15], [-7.99, 1.03, 21.99], [-6.86, 2.62, 21.18], [-9.54, -6.48, 20.42], [-2.65, -4.87, 20.31], [-10.1, -4.44, 20.01], [-0.81, -2.32, 19.97], [-3.0, -7.8, 19.86], [-4.4, 0.76, 31.67], [-3.32, 2.28, 31.26], [-7.93, -1.54, 31.21], [-7.65, -6.52, 31.15], [-6.19, 0.92, 31.01], [-8.11, -4.49, 30.65], [-6.96, -2.87, 30.04], [-5.87, -1.32, 29.18], [-7.89, -6.87, 29.06], [-6.31, 0.75, 28.95], [-8.52, -2.38, 28.68], [-4.24, 0.98, 28.56], [-6.93, -8.2, 27.77], [-8.34, -4.82, 27.1], [-6.64, 0.29, 26.94], [-8.83, -2.82, 26.72], [-4.65, 3.1, 26.47], [-6.79, -2.63, 26.26], [-5.66, -1.02, 25.62], [-4.53, 0.58, 24.97], [-9.18, -3.3, 24.72], [-5.02, 2.58, 24.52], [-7.22, -0.53, 24.31], [-6.77, -7.96, 24.13], [-8.19, -4.58, 23.41], [-7.05, -3.01, 22.64], [-5.31, 2.16, 22.52], [-7.54, -1.0, 22.34], [-9.77, -4.1, 22.09], [-5.46, -0.75, 22.05], [-4.35, 0.81, 21.2], [-7.07, -8.27, 20.41], [-7.73, -1.34, 20.35], [-7.48, -6.17, 20.01], [-5.93, 1.2, 20.02], [-8.04, -4.17, 19.88]], "largest_force_eV_per_A": 0.041}, "run_times": ["structure search with the learned potential PET-MAD and D3 (158 atoms): 384 s on 16 vCPUs (AMD EPYC).", "r²SCAN+rVV10 relaxation of a slab in our DFT code, 5 runs (50 to 158 atoms): 25 to 616 s each on 16 vCPUs (AMD EPYC).", "r²SCAN+rVV10 single point of a slab in our DFT code, 5 runs (50 to 158 atoms): 27 to 572 s each on 16 vCPUs (AMD EPYC, Intel Xeon)."]}